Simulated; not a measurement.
{"formula": "Mg6Pd5Sn", "space_group": "Immm", "property": "electric field gradients and quadrupole couplings", "method": {"name": "r²SCAN", "program": "our DFT code", "known_error": "In our tests on 74 crystals, 83 quadrupole couplings of various elements lay typically 10% from the measured ones, and within 25% four times in five, though small ones can be far off."}, "notes": ["The gradients are for atoms at rest. Vzz is the tensor's principal value of largest size. A coupling is the size of eQVzz/h, for the isotope's tabulated quadrupole moment Q (Stone, IAEA, INDC(NDS)-0833, 2021). A site's number counts its element's sites in the structure's order.", "Spin–orbit coupling is left out, which can move the gradients at and beside Sn. In our tests it moved some heavy elements' by next to nothing, and Bi's in Bi₂Se₃ by over half."], "caution": "Some of these results are doubtful; see the notes after them.", "structure": {"cell": {"a": 4.489, "b": 6.624, "c": 13.486}, "sites": [["Mg", "4g", 0, 0.2239, 0], ["Mg", "8l", 0, 0.2638, 0.3256], ["Pd", "2b", 0, 0.5, 0.5], ["Pd", "4i", 0, 0, 0.1686], ["Pd", "4j", 0.5, 0, 0.3412], ["Sn", "2c", 0.5, 0.5, 0]], "relaxed_in": "r²SCAN", "starting_structure": "a calculated one from the Alexandria database"}, "values": {"sites": {"Mg1": {"Vzz_1e21_V_per_m2": -0.3, "asymmetry": 0.86, "Vzz_axis": "along c", "isotope": "25Mg", "quadrupole_coupling_size_MHz": 1.42, "highest_NQR_line_MHz": 0.385}, "Mg2": {"Vzz_1e21_V_per_m2": 0.41, "asymmetry": 0.1, "Vzz_axis": "along its bonds to Pd and Sn", "isotope": "25Mg", "quadrupole_coupling_size_MHz": 1.98, "highest_NQR_line_MHz": 0.593}, "Pd1": {"Vzz_1e21_V_per_m2": 3.19, "asymmetry": 0.57, "isotope": "105Pd", "quadrupole_coupling_size_MHz": 50.9, "highest_NQR_line_MHz": 14.4}, "Pd2": {"Vzz_1e21_V_per_m2": null}, "Pd3": {"Vzz_1e21_V_per_m2": null}, "Sn": {"Vzz_1e21_V_per_m2": -3.91, "asymmetry": 0.22}}}, "ground_state": {"method": "r²SCAN", "program": "our DFT code", "energy_above_hull_meV_per_atom": 32, "magnetic_order": "none"}, "notes_on_the_results": {"notes": ["In 10²¹ V/m², Vzz comes out as +1.04 (asymmetry 0.41) at Pd2 and +0.35 (asymmetry 0.23) at Pd3. That isn't given as a value, since it changes much with the k-points.", "At Mg2, a coarser mesh of k-points changes the gradient by 10%.", "The gradient at Pd1 is what is left of large parts that cancel. In our repeats of gradients over 0.3 × 10²¹ V/m² that passed our other checks, our DFT code's and VASP's sizes differed by over a quarter at 3 of 36 sites of Pd and 12 of 55 of Pt.", "At Pd1 and Sn, a coarser mesh of k-points may change the gradient by up to a quarter, or by 0.04 × 10²¹ V/m² where it is small.", "Where the asymmetry is near 1, Vzz's sign and axis say little."]}, "run_times": {"this_property": ["Our DFT code, r²SCAN single point with electric field gradients (12 atoms, 960 k-points): 15 s on 16 vCPUs (AMD EPYC).", "Our DFT code, r²SCAN single point with electric field gradients (12 atoms, 432 k-points): 24 s on 4 vCPUs (AMD EPYC).", "Together these used 5.6 vCPU-minutes."]}}